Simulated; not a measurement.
{"formula": "Cs2RbNp3O12", "space_group": "R-3m", "property": "Mössbauer parameters", "of": {"nucleus": "237Np"}, "method": {"name": "r²SCAN", "program": "dft", "known_error": "In our tests its isomer shifts missed 6 measured ones by 6 mm/s on average, of a range of 92."}, "notes": ["The parameters are for atoms at rest. They are calculated with harder PAW data than usual. Velocities are for the γ ray of 59.54 keV. The coupling is eQVzz, for the ground level's tabulated quadrupole moment Q of +3886 mb (Stone, IAEA, INDC(NDS)-0833, 2021).", "The isomer shift is against NpAl₂, from the density at the nucleus by a straight line that is fitted to the measured shifts of 6 sites. So few sites, of which only one is in a metal, make the known error itself unsure. The one of Np(VI) was missed by 16 mm/s when it was left out of the fit. We haven't compared this nucleus's calculated couplings with measured ones.", "Spin–orbit coupling is left out, which can move the gradients at and beside Np. In our tests it moved some heavy elements' by next to nothing, and Bi's in Bi₂Se₃ by over half.", "The remaining notes are on the crystal's structure and ground state.", "Where empty 5f levels set the gap, that in r²SCAN can be far narrower than a hybrid functional's, and we haven't tested it against measurement.", "With spin–orbit coupling a gap in r²SCAN is usually too narrow, so it needn't be nearer the real one than the gap without."], "structure": {"cell": {"a": 8.02, "c": 18.553}, "sites": [["Cs", "6c", 0, 0, 0.3933], ["Rb", "3a", 0, 0, 0], ["Np", "9d", 0.5, 0, 0.5], ["O", "18h", 0.1271, 0.8729, 0.1485], ["O", "18h", 0.1402, 0.8598, 0.7377]], "relaxed_in": "r²SCAN", "starting_structure": "a calculated one from the Alexandria database"}, "values": {"sites": {"Np": {"isomer_shift_mm_per_s": -80, "quadrupole_coupling_mm_per_s": 221.7, "Vzz_1e21_V_per_m2": 113, "asymmetry": 0.13, "Vzz_axis": "towards a neighbouring O"}}}, "ground_state": {"method": "r²SCAN", "program": "dft", "energy_above_hull_meV_per_atom": 22, "magnetic_order": "none"}, "run_times": {"this_property": ["r²SCAN single point with electric field gradients (18 atoms, 5×5×5 k-mesh, 800 eV cutoff): 4.1 min on 4 vCPUs (Intel Xeon)."]}}